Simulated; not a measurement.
{"material": "amorphous SiO₂/largely crystalline HfO₂ with an oxide layer of 50% Pm and 50% Zr, at 3.6×10¹⁴ cations/cm²", "family": "thinner and thicker dipole layers between amorphous silica and largely crystalline hafnia", "design": {"dopant": "Pm", "codopant": "Zr", "share": 50, "cations": 4}, "added_cations_1e14_per_cm2": {"Pm": 1.81, "Zr": 1.81}, "method": "Learned potentials made this structure. NEP89 quenched the two films, and PET-MAD relaxed them, and then, with every mass set to 25 u, melted the middle of the stack at 5000 K, held it at 3200 K for 4.5 ps, cooled it to 1400 K in 9 ps and then to 100 K, and relaxed it. r²SCAN in our DFT code at 500 eV (PAW, Γ point, dipole correction) then relaxed it for up to 12 steps, towards 0.12 eV/Å. Atoms tagged 0 stayed where the potentials put them, and those tagged 2 moved as one body. The undoped stacks' and crystalline oxides' values were calculated beforehand in our DFT code, with the same PAW files. A threshold shift is the vacuum step of a blank, which is the same stack with a layer of HfO₂, less this stack's. The learned potential is poor for open 4f shells, so it melted La in place of Pm, and only the DFT relaxation tells the two apart. There Pm is trivalent, with its 4f electrons held in the core, so their levels are left out of the gap. The blank's layer has as many cations as this one. What HSE06 adds to the blank is taken from a blank with eight. No cell was tested for whether bonds still join the silica to the hafnia.", "check_against_measurements": "At this dose the method failed its check. With La, Al and Y, mean shifts from the blank were 0.165 V off, where predicting no shift gives 0.166, though the three came out in the measured order. From the stack with no layer, which wasn't the check's zero, they were 0.05 V off. The measured values were interpolated or scaled from other doses, and the other elements and quantities are unchecked at this one. No measured shift was compared for Pm. No measured shift was compared for Zr.", "limits": "There is no silicon channel, gate metal or fixed charge, and the layer was put at the interface by hand. The potentials have no explicit long-range electrostatics. PET-MAD's energies favour large dipoles more than r²SCAN's do, so it probably exaggerates differences between layers. The slab's free faces can set its gap. The melt's height is fixed by an assumed volume for each oxide, which the added thickness mostly repeats.", "note": "This is one small glass. Its step scatters from glass to glass by 0.6 to 1.2 V, depending on the layer, so only the mean of many is a prediction. A state's shares are as our DFT code divides it among the atoms, and another division would give other shares.", "caution": "Some of these results are doubtful; see the notes after them.", "zero_of_the_shifts": "The blank only adds HfO₂ to HfO₂, which should shift nothing, yet its vacuum step lies 0.21 ± 0.05 V from that of the stack with no layer, for an unknown cause. So the zero of these shifts is unsure by about that much, and those from the blank were mostly more negative than the measured ones.", "threshold_shift_of_all_cells_V": {"mean": -0.258, "standard_error": 0.069, "cells": 127, "mean_from_the_stack_with_no_layer": -0.045}, "r2SCAN": {"vacuum_step_hafnia_less_silica_eV": -2.469, "slab_gap_eV": 3.859, "highest_filled_state_shares": {"O": 0.95, "Si": 0.03, "Hf": 0.01, "Zr": 0.0, "Pm": 0.0}, "lowest_empty_state_shares": {"O": 0.39, "Si": 0.0, "Hf": 0.61, "Zr": 0.0, "Pm": 0.0}, "threshold_shift_V": 1.28, "largest_force_left_eV_per_angstrom": 0.039, "dopants": {"Pm": {"effective_coordination_number": 5.67, "oxygen_bond_angstrom": 2.37, "share_of_its_oxygens_on_Si": 0.45, "share_of_its_oxygens_on_Hf": 0.64}, "Zr": {"effective_coordination_number": 4.16, "oxygen_bond_angstrom": 2.011, "share_of_its_oxygens_on_Si": 0.78, "share_of_its_oxygens_on_Hf": 0.22}}, "Si_O_Si_bridges": 42, "oxygens_on_one_Si": 12, "O_O_bonds": 0}, "structure_from_the_learned_potentials": {"cell_angstrom": [10.5, 10.5, 28.0], "elements": "O O Si O O O O O O O Si O O O Si Si O O Si Si O O Si Si O O Si O Si Si O Si Si Si Si Si O Si Si O Si O Si O O O O O Si O O O O O O Si O O O O O O O Si O O Si O O O O O O Hf Hf Hf O O O Hf O O O O O Hf O O O Hf Hf Hf O O O Hf O O O O O Hf O O O O O O O Hf O O O O Hf O Hf O O Hf Hf O O O Hf O O O O O Hf O Hf Hf Hf Hf O Hf O O O Hf O Hf O Zr O Pm O Zr O O O Pm O", "tags": "10100010110100101111011010000011100011111111101011110000100000100001011122112221211122111112122221211212212122121111121221112222222111121112222111111111111", "positions_angstrom": [[8.402, 8.785, 9.994], [10.096, 2.97, 6.064], [10.338, 7.173, 13.579], [10.276, 7.886, 8.188], [8.275, 9.634, 7.544], [0.673, 5.413, 7.306], [0.142, 3.971, 10.932], [6.567, 9.819, 5.399], [1.35, 6.236, 9.691], [2.798, 9.286, 11.878], [7.968, 6.648, 6.413], [4.192, 0.809, 12.551], [10.433, 0.871, 7.609], [6.603, 4.826, 8.405], [7.283, 7.159, 13.532], [10.237, 1.318, 6.054], [3.432, 10.009, 14.639], [1.358, 0.388, 13.338], [10.292, 10.349, 13.462], [5.169, 4.938, 12.453], [8.426, 7.992, 5.558], [3.556, 0.645, 10.167], [8.329, 1.724, 12.062], [3.906, 7.888, 7.963], [5.77, 4.645, 10.964], [9.047, 0.356, 5.43], [1.273, 0.52, 8.44], [5.052, 3.951, 6.584], [8.095, 9.594, 5.931], [8.754, 8.41, 8.496], [8.537, 2.42, 10.613], [2.884, 9.663, 10.282], [3.17, 2.178, 9.713], [2.573, 0.771, 5.9], [4.541, 2.48, 7.035], [5.128, 10.182, 6.064], [3.608, 5.457, 12.376], [2.916, 10.385, 13.149], [7.043, 8.387, 10.799], [7.603, 8.102, 12.272], [6.777, 5.41, 9.938], [6.031, 9.678, 10.747], [5.582, 0.007, 12.109], [6.761, 1.145, 12.273], [5.294, 3.661, 13.438], [2.347, 10.496, 7.336], [9.43, 0.562, 12.268], [4.578, 6.407, 7.814], [9.302, 3.768, 10.072], [2.96, 3.418, 10.702], [6.441, 7.005, 10.184], [8.317, 5.057, 10.313], [7.896, 7.128, 7.982], [5.435, 1.147, 6.746], [3.135, 2.264, 6.238], [9.962, 4.317, 7.027], [6.952, 7.924, 14.944], [4.354, 2.448, 8.641], [2.32, 7.533, 7.725], [6.473, 6.124, 6.056], [8.878, 5.3, 6.303], [1.109, 0.936, 5.219], [3.789, 8.58, 9.455], [0.96, 6.769, 8.2], [9.624, 3.639, 8.473], [4.681, 8.892, 6.95], [5.628, 5.337, 7.207], [1.716, 1.971, 8.999], [3.78, 10.468, 5.14], [10.284, 8.742, 13.14], [6.249, 0.666, 15.126], [1.378, 9.896, 9.623], [5.851, 5.656, 20.849], [7.105, 2.154, 22.43], [8.626, 3.597, 17.349], [6.002, 2.276, 18.741], [8.574, 5.658, 21.036], [5.851, 2.154, 20.848], [5.813, 0.405, 22.805], [3.608, 7.453, 17.347], [5.812, 7.41, 22.805], [2.055, 0.464, 19.213], [4.648, 3.855, 19.243], [9.89, 3.769, 19.212], [0.559, 3.906, 22.797], [9.69, 7.406, 21.323], [10.247, 9.308, 17.044], [7.074, 7.145, 18.28], [5.542, 9.272, 13.133], [3.439, 0.39, 17.742], [9.043, 0.402, 16.83], [7.108, 9.152, 22.43], [7.666, 1.696, 17.845], [3.326, 2.157, 21.044], [5.854, 9.151, 20.847], [9.688, 3.906, 21.322], [0.559, 0.405, 22.798], [9.622, 5.376, 17.209], [8.575, 9.155, 21.036], [4.553, 5.526, 17.274], [4.923, 9.298, 17.21], [4.438, 7.409, 21.335], [0.459, 7.099, 15.072], [8.255, 7.404, 22.853], [3.0, 3.906, 22.857], [4.666, 7.454, 19.183], [5.812, 3.908, 22.805], [2.237, 1.889, 17.186], [8.253, 3.906, 22.849], [1.85, 9.155, 22.43], [7.131, 4.092, 18.64], [0.558, 7.406, 22.798], [1.933, 6.43, 17.58], [8.305, 2.755, 13.296], [5.853, 5.614, 18.764], [7.658, 9.554, 17.475], [0.826, 2.133, 18.697], [0.602, 5.65, 20.841], [6.134, 6.092, 13.155], [1.852, 5.654, 22.429], [7.107, 5.656, 22.43], [10.224, 7.447, 19.153], [4.966, 0.415, 19.193], [1.866, 3.948, 18.663], [9.689, 0.407, 21.324], [3.323, 9.158, 21.044], [2.999, 0.406, 22.86], [3.324, 5.658, 21.043], [0.598, 2.154, 20.842], [8.255, 0.404, 22.852], [4.44, 0.407, 21.336], [9.967, 0.416, 19.077], [5.345, 9.357, 15.061], [0.733, 9.278, 18.753], [6.243, 8.963, 18.686], [4.44, 3.908, 21.333], [7.431, 3.615, 15.798], [3.34, 3.721, 17.274], [2.687, 4.2, 15.564], [0.6, 9.151, 20.842], [8.572, 2.155, 21.036], [1.852, 2.155, 22.429], [2.998, 7.406, 22.858], [0.518, 5.558, 18.666], [0.828, 6.245, 12.662], [1.779, 5.036, 11.146], [4.076, 7.576, 15.46], [2.576, 6.083, 14.49], [4.719, 2.141, 17.22], [6.629, 2.507, 14.361], [2.419, 9.094, 17.634], [8.802, 6.572, 13.848], [9.523, 0.171, 14.878], [8.894, 7.469, 16.455], [10.075, 2.19, 17.043]]}, "structure_after_r2SCAN": {"cell_angstrom": [10.5, 10.5, 28.0], "elements": "O O Si O O O O O O O Si O O O Si Si O O Si Si O O Si Si O O Si O Si Si O Si Si Si Si Si O Si Si O Si O Si O O O O O Si O O O O O O Si O O O O O O O Si O O Si O O O O O O Hf Hf Hf O O O Hf O O O O O Hf O O O Hf Hf Hf O O O Hf O O O O O Hf O O O O O O O Hf O O O O Hf O Hf O O Hf Hf O O O Hf O O O O O Hf O Hf Hf Hf Hf O Hf O O O Hf O Hf O Zr O Pm O Zr O O O Pm O", "tags": "10100010110100101111011010000011100011111111101011110000100000100001011122112221211122111112122221211212212122121111121221112222222111121112222111111111111", "positions_angstrom": [[8.464, 8.737, 10.012], [10.096, 2.97, 6.064], [10.561, 7.058, 13.62], [10.276, 7.886, 8.188], [8.275, 9.634, 7.544], [0.673, 5.413, 7.306], [0.206, 3.96, 10.93], [6.567, 9.819, 5.399], [1.368, 6.217, 9.695], [2.886, 9.224, 11.867], [7.968, 6.648, 6.413], [4.376, 0.663, 12.586], [10.433, 0.871, 7.609], [6.603, 4.826, 8.405], [7.507, 7.015, 13.548], [10.237, 1.318, 6.054], [3.62, 9.803, 14.636], [1.544, 0.302, 13.4], [10.499, 10.225, 13.469], [5.333, 4.816, 12.539], [8.426, 7.992, 5.558], [3.577, 0.644, 10.214], [8.517, 1.564, 12.049], [3.906, 7.888, 7.963], [5.816, 4.558, 11.001], [9.047, 0.356, 5.43], [1.273, 0.52, 8.44], [5.052, 3.951, 6.584], [8.095, 9.594, 5.931], [8.754, 8.41, 8.496], [8.698, 2.295, 10.616], [2.912, 9.658, 10.281], [3.191, 2.155, 9.719], [2.573, 0.771, 5.9], [4.541, 2.48, 7.035], [5.128, 10.182, 6.064], [3.776, 5.345, 12.539], [3.084, 10.26, 13.17], [7.139, 8.272, 10.827], [7.788, 7.943, 12.266], [6.805, 5.322, 9.958], [6.123, 9.556, 10.748], [5.747, -0.13, 12.122], [6.958, 0.973, 12.283], [5.546, 3.51, 13.481], [2.347, 10.496, 7.336], [9.625, 0.407, 12.272], [4.578, 6.407, 7.814], [9.36, 3.702, 10.078], [3.017, 3.386, 10.729], [6.502, 6.914, 10.217], [8.332, 4.942, 10.351], [7.896, 7.128, 7.982], [5.435, 1.147, 6.746], [3.135, 2.264, 6.238], [9.962, 4.317, 7.027], [7.22, 7.788, 14.97], [4.354, 2.448, 8.641], [2.32, 7.533, 7.725], [6.473, 6.124, 6.056], [8.878, 5.3, 6.303], [1.109, 0.936, 5.219], [3.812, 8.58, 9.45], [0.96, 6.769, 8.2], [9.624, 3.639, 8.473], [4.681, 8.892, 6.95], [5.628, 5.337, 7.207], [1.73, 1.96, 9.018], [3.78, 10.468, 5.14], [10.51, 8.614, 13.168], [6.407, 0.483, 15.1], [1.403, 9.898, 9.632], [6.381, 5.445, 20.839], [7.636, 1.943, 22.42], [9.059, 3.404, 17.305], [6.451, 2.083, 18.718], [9.104, 5.447, 21.026], [6.382, 1.943, 20.838], [6.344, 0.194, 22.795], [4.025, 7.207, 17.32], [6.342, 7.2, 22.795], [2.517, 0.28, 19.19], [5.123, 3.659, 19.244], [10.358, 3.568, 19.191], [1.089, 3.695, 22.787], [10.22, 7.195, 21.313], [10.643, 9.058, 17.04], [7.52, 6.934, 18.212], [5.724, 9.091, 13.102], [3.876, 0.193, 17.732], [9.48, 0.197, 16.887], [7.638, 8.942, 22.42], [8.12, 1.492, 17.855], [3.856, 1.946, 21.035], [6.384, 8.94, 20.837], [10.219, 3.695, 21.312], [1.09, 0.194, 22.788], [9.966, 5.241, 17.21], [9.106, 8.944, 21.027], [5.012, 5.326, 17.274], [5.328, 9.045, 17.177], [4.968, 7.198, 21.325], [0.678, 6.965, 15.111], [8.786, 7.193, 22.843], [3.531, 3.695, 22.847], [5.136, 7.234, 19.178], [6.343, 3.697, 22.796], [2.689, 1.697, 17.163], [8.783, 3.695, 22.839], [2.381, 8.944, 22.42], [7.596, 3.885, 18.629], [1.089, 7.195, 22.788], [2.337, 6.221, 17.532], [8.52, 2.578, 13.298], [6.324, 5.409, 18.75], [8.076, 9.345, 17.469], [1.291, 1.953, 18.667], [1.132, 5.439, 20.831], [6.359, 5.938, 13.215], [2.382, 5.443, 22.419], [7.638, 5.445, 22.42], [10.693, 7.243, 19.172], [5.445, 0.193, 19.163], [2.306, 3.774, 18.619], [10.219, 0.196, 21.314], [3.854, 8.948, 21.034], [3.53, 0.196, 22.85], [3.854, 5.447, 21.033], [1.129, 1.943, 20.833], [8.785, 0.194, 22.842], [4.97, 0.196, 21.326], [10.442, 0.211, 19.066], [5.559, 9.169, 15.016], [1.171, 9.056, 18.724], [6.65, 8.755, 18.656], [4.97, 3.698, 21.323], [7.782, 3.37, 15.829], [3.773, 3.552, 17.229], [3.068, 4.076, 15.569], [1.131, 8.94, 20.832], [9.102, 1.944, 21.026], [2.383, 1.945, 22.419], [3.528, 7.195, 22.848], [0.917, 5.366, 18.625], [1.058, 6.128, 12.728], [1.854, 4.991, 11.129], [4.31, 7.337, 15.413], [2.738, 5.944, 14.527], [5.166, 1.97, 17.212], [6.868, 2.329, 14.383], [2.87, 8.875, 17.674], [9.035, 6.446, 13.875], [9.758, 0.017, 14.905], [9.187, 7.318, 16.44], [10.522, 1.997, 17.031]]}, "notes_on_the_results": {"known_limit": "Where our DFT code holds a lanthanide's 4f shell in the core, it uses pslibrary's PAW files with an added f projector. That projector was set by agreement with VASP, so a repeat in VASP isn't wholly independent. "}, "run_times": ["melt and quench of 2 cells with the learned potential PET-MAD, 64 runs (155 atoms): 2,363 to 4,359 s each on 4 vCPUs (AMD EPYC, Intel Xeon).", "r²SCAN relaxation in our DFT code, 127 runs (155 atoms): 109 to 729 s each on 16 vCPUs (AMD EPYC, Intel Xeon).", "HSE06 single point in our DFT code, 4 runs (155 atoms): 402 to 594 s each on 16 vCPUs (AMD EPYC)."]}